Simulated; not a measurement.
{"formula": "Ti2ZnAl", "space_group": "P4/mmm", "property": "a calculation that gave no result", "of": {"calculation": "the spins' linear response", "settings": {"transition": "Curie", "functional": "r2SCAN"}}, "method": {"name": "the spins' linear response, for the crystal as relaxed in r²SCAN", "program": "dft"}, "notes": ["The remaining notes are on the crystal's structure and ground state.", "A non-collinear magnetic order, of which none was calculated, may be lower.", "r²SCAN can give a metal moments that are too large, or that the real one lacks, and can choose the wrong order."], "caution": "The crystal's structure or ground state is in some doubt; see the notes after the results.", "structure": {"cell": {"a": 2.804, "c": 8.048}, "sites": [["Ti", "2g", 0, 0, 0.2429], ["Zn", "1c", 0.5, 0.5, 0], ["Al", "1d", 0.5, 0.5, 0.5]], "relaxed_in": "r²SCAN", "starting_structure": "a calculated one from the Open Quantum Materials Database"}, "ground_state": {"method": "r²SCAN", "program": "dft", "energy_above_hull_meV_per_atom": 1, "magnetic_order": "ferromagnetic", "kind_of_order_is_decided_in_this_method": false}, "notes_on_the_results": {"notes": ["The calculation in r²SCAN gave no ordering temperature. The response couldn't be completed, as happens where a moment dies on the finer mesh or the state is unstable, so there are no values.", "The remaining notes are on the crystal's structure and ground state.", "The magnetic order is undecided, since the lowest states are too close to rank with confidence."]}, "run_times": {"this_calculation": ["r²SCAN single point (4 atoms, 256 k-points, spin-polarised, light settings): 8 s on 4 vCPUs (AMD EPYC).", "r²SCAN single point with exchange couplings, stopped by an error (4 atoms, 1,350 k-points, spin-polarised): 18 s on 16 vCPUs (AMD EPYC).", "Together these used 5.3 vCPU-minutes."]}}